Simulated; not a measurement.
{"formula": "PbF2", "space_group": "Fm-3m", "property": "relaxed structure and ground state", "method": {"name": "r²SCAN0", "program": "dft", "in_general": "The crystal is relaxed with density functional theory in a plane-wave PAW code, using r²SCAN0, a hybrid of r²SCAN with a quarter of exact exchange, with spin. DFT starts from a learned potential's guess (PET-MAD or PET-OMat) where that lies near the starting structure, and from the starting structure too where the guess goes far. A few collinear magnetic orders are tried wherever a moment survives, and the relaxation keeps the starting symmetry unless such an order lowers it. All this is at 0 K, for perfectly ordered crystals, without zero-point energy, spin–orbit coupling, a Hubbard U or long-range dispersion forces. Here r²SCAN relaxes each crystal first and searches its magnetic orders. r²SCAN0 then relaxes it again on a coarser k-mesh, and its energy is corrected to the usual mesh by the change that r²SCAN shows between the two. In HSE06, where we tested it, that leaves an error of about 2 meV per atom in an insulator, and up to 20 in a metal. Where both functionals give a crystal no moments and a gap of over 0.15 eV, and r²SCAN shows that the coarser mesh displaces its structure, that is corrected in the same way.", "caveats": ["Spin–orbit coupling, which is left out, may narrow this gap. In our tests on 186 insulators with lead, pooled over methods from PBE and r²SCAN to hybrids and G₀W₀, it took 0.3 eV off the gap in the median, and up to 1.4."]}, "structure": {"cell": {"a": 5.903}, "sites": [["Pb", "4a", 0, 0, 0], ["F", "8c", 0.25, 0.25, 0.25]], "relaxed_in": "r²SCAN0", "starting_structure": "a measured one from the Crystallography Open Database", "before_relaxation": {"space_group": "Fm-3m", "cell": {"a": 5.94}, "sites": [["Pb", "4a", 0, 0, 0], ["F", "8c", 0.25, 0.25, 0.25]]}}, "values": {"volume_Å3_per_atom": 17.14, "density_g_per_cm3": 7.92, "formation_energy_eV_per_atom": -2.566, "band_gap_eV": 6.8, "least_direct_gap_eV": 6.93, "magnetic_order": "none"}, "measured": ["Measured at an unlisted temperature: a = 5.940 Å (Achary and Tyagi, Powder Diffraction, 2005; COD 9014557). The relaxed volume is 1.9% smaller."], "notes_on_the_results": {"notes": ["Relaxed PbF₂: space group Fm-3m, 3 atoms in the primitive cell, 17.14 Å³ per atom, 7.92 g/cm³", "Neighbours: Pb has 8 F at 2.56 Å [PbF₈ cube]. F has 4 Pb at 2.56 Å.", "Formation energy: −2.566 eV per atom, from fcc Pb (space group Fm-3m) and F₂ molecules.", "Magnetism: no moments.", "r²SCAN had relaxed the crystal to 17.30 Å³ per atom.", "Band gap (r²SCAN0): 6.80 eV, indirect, from W to X. The least direct gap is 6.93 eV, at X. Spin–orbit coupling, which is left out, may narrow this gap. In our tests on 186 insulators with lead, pooled over methods from PBE and r²SCAN to hybrids and G₀W₀, it took 0.3 eV off the gap in the median, and up to 1.4. On this structure r²SCAN's gap is 4.93 eV, and its least direct gap is 5.07 eV."]}, "run_times": {"this_calculation": ["r²SCAN single point, 3 runs (3 atoms): from 1 s (4×4×4 k-mesh) to 3 s (6×6×6 k-mesh, spin-polarised) on 4 vCPUs (Intel Xeon), summing to 6 s.", "r²SCAN relaxation, 2 runs (3 atoms): 3 s (6×6×6 k-mesh, 4 steps) and 3 s (9×9×9 k-mesh, 2 steps) on 4 vCPUs (Intel Xeon).", "r²SCAN0 relaxation (3 atoms, 4×4×4 k-mesh, 4 steps): 21 s on 16 vCPUs (Intel Xeon).", "r²SCAN single point with band energies, 2 runs (3 atoms, 6×6×6 k-mesh): 1 s (bands at 9 k-points) and 2 s (bands at 47 k-points) on 4 vCPUs (Intel Xeon).", "r²SCAN0 single point with band energies, 2 runs (3 atoms, 5×5×5 k-mesh): 4 s (bands at 3 k-points) and 13 s (bands at 1 k-point) on 16 vCPUs (Intel Xeon).", "Together these used 11 vCPU-minutes."]}}